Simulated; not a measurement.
{"formula": "C19H11NO2RuS", "space_group": "P-1", "property": "effective masses", "method": {"name": "r²SCAN+rVV10 without spin–orbit coupling or phonons, as the bare bands' conductivity masses, averaged over each edge's carriers at 300 K", "program": "The DFT code and BoltzTraP2 26.3.1"}, "notes": ["A carrier's mass is the harmonic mean over directions.", "The distance to the next band is the least at one k-point, among the states within 0.1 eV of the edge.", "A density-of-states mass gives the effective density of states at 300 K, and can lie under the conductivity mass where a band isn't parabolic.", "Values are capped at 50 mₑ. A heavier mass is only rough, and the interpolation's noise can make it far too light.", "Coordinates of k are in the reciprocal axes of the conventional cell.", "The remaining notes are on the crystal's structure and ground state.", "In a crystal of molecules, the gap in r²SCAN+rVV10 was typically 35 to 45% narrower than by G₀W₀ in our tests."], "values": {"electron_mass_mₑ": 6.0, "electron_masses_by_direction_mₑ": {"at 27° from the normal to the bc plane": 4.7, "at 9° from [1−11]": 5.3, "at 16° from [011]": 10}, "electron_density_of_states_mass_mₑ": 5.7, "effective_density_of_conduction_states_at_300_K_per_cm3": 3.4e+20, "conduction_bottom_at": "near k = (0.07, −0.34, 0.48)", "distance_to_the_next_conduction_band_eV": 0.01, "hole_mass_mₑ": 13, "hole_masses_by_direction_mₑ": {"at 8° from c": 5.8, "at 8° from the normal to the ac plane": 21, "along a": "over 50"}, "hole_density_of_states_mass_mₑ": 9.6, "effective_density_of_valence_states_at_300_K_per_cm3": 7.4e+20, "valence_top_at": "zone-boundary point k = (0.5, −0.5, 0.5)", "distance_to_the_next_valence_band_eV": 0.35}, "structure": {"cell": {"a": 8.596, "b": 9.518, "c": 10.201, "alpha": 105.36, "beta": 90.28, "gamma": 108.84}, "sites": [["N", "2i", 0.2263, 0.2197, 0.304], ["H", "2i", 0.029, 0.3708, 0.1234], ["H", "2i", 0.1089, 0.4714, 0.5254], ["H", "2i", 0.1559, 0.8349, 0.9617], ["H", "2i", 0.2644, 0.718, 0.6957], ["H", "2i", 0.2838, 0.5966, 0.2084], ["H", "2i", 0.3101, 0.4642, 0.9742], ["H", "2i", 0.3597, 0.7116, 0.9256], ["H", "2i", 0.3972, 0.0748, 0.0278], ["H", "2i", 0.4092, 0.2903, 0.9351], ["H", "2i", 0.4587, 0.3257, 0.4082], ["H", "2i", 0.5093, 0.5704, 0.3469], ["Ru", "2i", 0.156, 0.0269, 0.381], ["C", "2i", 0.0375, 0.914, 0.8227], ["C", "2i", 0.0411, 0.037, 0.7681], ["C", "2i", 0.106, 0.2269, 0.2216], ["C", "2i", 0.1207, 0.3285, 0.653], ["C", "2i", 0.126, 0.3635, 0.1866], ["C", "2i", 0.1553, 0.471, 0.6243], ["C", "2i", 0.1627, 0.9282, 0.9179], ["C", "2i", 0.1722, 0.178, 0.8155], ["C", "2i", 0.1836, 0.3217, 0.7784], ["C", "2i", 0.243, 0.6092, 0.7196], ["C", "2i", 0.2487, 0.9066, 0.2548], ["C", "2i", 0.2686, 0.4898, 0.2337], ["C", "2i", 0.2674, 0.4646, 0.8743], ["C", "2i", 0.2961, 0.6054, 0.8471], ["C", "2i", 0.297, 0.0637, 0.9565], ["C", "2i", 0.3017, 0.1862, 0.9055], ["C", "2i", 0.3405, 0.0989, 0.5184], ["C", "2i", 0.3661, 0.3406, 0.3461], ["C", "2i", 0.3929, 0.4773, 0.3127], ["O", "2i", 0.3023, 0.8317, 0.172], ["O", "2i", 0.4561, 0.14, 0.5941], ["S", "2i", 0.0102, 0.8294, 0.4777]], "relaxed_in": "r²SCAN+rVV10", "starting_structure": "a measured one from the Crystallography Open Database"}, "ground_state": {"method": "r²SCAN+rVV10", "program": "dft", "energy_above_hull_meV_per_atom": 221, "magnetic_order": "none"}, "notes_on_the_results": {"notes": ["The valence band comes within 0.02 eV of its top at a point near k = (0.07, −0.34, 0.48) too.", "Holes, whose edge lies at the zone-boundary point k = (0.5, −0.5, 0.5): 5.85 mₑ at 8° from c, 20.6 at 8° from the normal to the ac plane and 78 along a, with a harmonic mean of 12.9. Their band comes within 0.02 eV of that edge at a point near k = (0.07, −0.34, 0.48), where the gap counts as direct. Their density-of-states mass, with all bands and valleys, is 9.55 mₑ. At the edge's own wavevector, the next band lies 0.46 eV lower. Among the states within 0.1 eV of the edge, that vertical distance falls to about 0.35 eV."], "on_the_method": {"known_error": "We have no test on crystals of molecules or on bands as narrow as its electrons' and holes', whose masses depend strongly on the functional, and whose real carriers often hop as small polarons."}}, "run_times": {"this_property": ["r²SCAN+rVV10 single point with band energies, 6 runs (70 atoms, 18 k-points): from 16 s (bands at 2 k-points) to 2.3 min (bands at 320 k-points) on 16 vCPUs, summing to 7.0 min.", "BoltzTraP2, band interpolation and Boltzmann transport (70 atoms, 7 bands, 337 irreducible k-points): 4 s on 4 vCPUs (AMD EPYC).", "Together these used 1.9 vCPU-hours."]}}